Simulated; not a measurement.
{"formula": "LiGaSiF6", "space_group": "P312", "property": "effective masses", "method": {"name": "r²SCAN without spin–orbit coupling or phonons, as the bare bands' conductivity masses, averaged over each edge's carriers at 300 K", "program": "The DFT code and BoltzTraP2 26.3.1", "known_error": "In our tests against HSE06 with spin–orbit coupling, r²SCAN's mean masses were 8% off for the electrons of 12 semiconductors and 13% off for the holes of nine, which were mostly too light."}, "notes": ["A carrier's mass is the harmonic mean over directions.", "The distance to the next band is the least at one k-point, among the states within 0.1 eV of the edge.", "Coordinates of k are in the reciprocal axes of the conventional cell.", "The remaining notes are on the crystal's structure and ground state.", "The gap of a halide in r²SCAN is typically 25 to 35% too narrow, by our tests."], "structure": {"cell": {"a": 4.981, "c": 5.63}, "sites": [["Li", "1a", 0, 0, 0], ["Ga", "1d", "1/3", "2/3", 0.5], ["Si", "1e", "2/3", "1/3", 0], ["F", "6l", 0.3797, 0.0621, 0.8273]], "relaxed_in": "r²SCAN", "starting_structure": "a calculated one from the Alexandria database"}, "values": {"electron_mass_mₑ": 1.1, "electron_masses_by_direction_mₑ": {"in the ab plane": 0.97, "along c": 1.6}, "electron_density_of_states_mass_mₑ": 2.4, "effective_density_of_conduction_states_at_300_K_per_cm3": 9.4e+19, "conduction_bottom_at": "M", "distance_to_the_next_conduction_band_eV": 0.97, "hole_mass_mₑ": 1.6, "hole_masses_by_direction_mₑ": {"in the ab plane": 2.1, "along c": 1.1}, "hole_density_of_states_mass_mₑ": 2.5, "effective_density_of_valence_states_at_300_K_per_cm3": 1e+20, "valence_top_at": "near k = (0.33, 0.33, 0.17)", "distance_to_the_next_valence_band_eV": 2.21}, "ground_state": {"method": "r²SCAN", "program": "dft", "energy_above_hull_meV_per_atom": 73, "magnetic_order": "none"}, "run_times": {"this_property": ["r²SCAN single point with band energies, 2 runs (9 atoms, 81 k-points): 27 s (bands at 81 k-points) and 33 s (bands at 172 k-points) on 4 vCPUs (Intel Xeon).", "r²SCAN single point with band energies, 3 runs (9 atoms, 81 k-points): from 10 s (bands at 276 k-points) to 11 s (bands at 320 k-points) on 16 vCPUs (Intel Xeon), summing to 31 s.", "BoltzTraP2, band interpolation and Boltzmann transport (9 atoms, 3 bands, 489 irreducible k-points): 7 s on 4 vCPUs (AMD EPYC).", "Together these used 13 vCPU-minutes."]}}